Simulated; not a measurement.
{"formula": "YSc3Zn2", "space_group": "Pmc2_1", "property": "relaxed structure and formation energy", "method": {"name": "r²SCAN", "program": "dft", "known_error": "On alloys and other crystals with few anions or none in our tests, it missed measured formation enthalpies by 0.05 eV per atom and volumes by 1.5% on average. Its competing phases and elements may have used any of our builds. Put on one zero, their energies agreed within 0.13 meV per atom in nine of ten, but about one magnetic run in fifty ended in another state."}, "notes": ["A learned potential took the relaxation's first steps, and DFT finished it. No distortion of lower symmetry was looked for, except any that an order of spins or orbitals brings, so the crystal may be unstable against one.", "The hull is built from a list of measured and predicted phases of these elements, in the same method. Most of those were relaxed by a learned potential and then loosely by DFT, which in a few left the potential's cell as it was.", "In our tests the cohesive energies of 22 transition metals missed by 0.4 eV per atom on average, and a compound carries its elements' errors in proportion.", "The states at the Fermi level are averaged over about 0.1 eV.", "A label such as Sc1 counts that element's sites, in the structure's order.", "The formation energy is relative to hcp Y (ferromagnetic in r²SCAN, unlike the real metal; the moments lower that metal by about 40 meV per Y atom), hcp Sc (ferromagnetic in r²SCAN, unlike the real metal; the moments lower that metal by about 40 meV per Sc atom) and hcp Zn.", "Our list of phases has no other structure of this formula, so none was compared."], "values": {"formation_energy_eV_per_atom": -0.266, "energy_above_hull_meV_per_atom": 24, "cohesive_energy_eV_per_atom": 3.46, "band_gap_eV": 0.0, "states_at_fermi_level_per_eV_per_atom": 0.44, "unenhanced_sommerfeld_coefficient_mJ_per_K2_per_mol_of_atoms": 1.04, "density_g_per_cm3": 4.47, "volume_Å3_per_atom": 21.94, "magnetic_order": "none", "dimensions_of_bonding": 3, "is_polar": true, "nearest_neighbours_Å": {"Sc–Zn": 2.7, "Y–Zn": 2.95}, "neighbours": {"Y": "5 Zn (1 at 2.95, 2 at 3.02 and 2 at 3.34 Å), 6 Sc at 3.29 to 3.47 Å and 2 Y at 3.41 Å", "Sc1": "4 Zn (1 at 2.70, 1 at 2.80 and 2 at 2.88 Å), 6 Sc (2 at 3.25, 2 at 3.27 and 2 at 3.45 Å) and 2 Y at 3.29 and 3.47 Å", "Sc2": "4 Zn (1 at 2.79, 2 at 2.81 and 1 at 2.94 Å), 4 Sc (1 at 3.18, 1 at 3.28 and 2 at 3.45 Å) and 4 Y (2 at 3.35 and 2 at 3.36 Å)", "Sc3": "5 Zn (1 at 2.89, 2 at 3.02 and 2 at 3.31 Å) and 8 Sc at 3.18 to 3.42 Å", "Zn1": "8 Sc at 2.70 to 3.31 Å and 1 Y at 2.95 Å", "Zn2": "5 Sc at 2.79 to 2.94 Å and 4 Y (2 at 3.02 and 2 at 3.34 Å)"}, "lowest_mixture_of_other_formulas": [{"formula": "Sc2Zn", "space_group": "Pnma", "share_of_atoms": 0.75, "formation_energy_eV_per_atom": -0.295, "structure_is_from": "OQMD"}, {"formula": "Y2Zn", "space_group": "Pnma", "share_of_atoms": 0.25, "formation_energy_eV_per_atom": -0.273, "structure_is_from": "OQMD"}], "energy_above_that_mixture_meV_per_atom": 24}, "structure": {"cell": {"a": 4.709, "b": 8.519, "c": 6.562}, "sites": [["Y", "2a", 0, 0.0556, 0], ["Sc", "2a", 0, 0.3342, 0.3471], ["Sc", "2b", 0.5, 0.1887, 0.6814], ["Sc", "2b", 0.5, 0.4434, 0.0358], ["Zn", "2a", 0, 0.3538, 0.7726], ["Zn", "2b", 0.5, 0.1511, 0.2589]], "relaxed_in": "r²SCAN", "before_relaxation": {"source": "a calculated one from the Alexandria database", "space_group": "Pmc2_1", "cell": {"a": 4.724, "b": 8.592, "c": 6.539}, "sites": [["Y", "2a", 0, 0.0539, 0], ["Sc", "2a", 0, 0.332, 0.3494], ["Sc", "2b", 0.5, 0.1898, 0.684], ["Sc", "2b", 0.5, 0.4451, 0.039], ["Zn", "2a", 0, 0.3558, 0.7793], ["Zn", "2b", 0.5, 0.15, 0.2577]]}}, "notes_on_the_results": {"notes": ["No lower state came from starting with parallel or opposed spins."]}, "run_times": {"relaxation_and_ground_state": ["The learned potential PET-MAD, first guess at the structure, which DFT may not use (12 atoms): 15 s on 4 vCPUs (AMD EPYC).", "r²SCAN single point, 2 runs (12 atoms): 21 s (168 k-points, light settings) and 31 s (36 k-points, spin-polarised) on 4 vCPUs (AMD EPYC).", "r²SCAN single point, 9 runs (12 atoms): from 13 s to 24 s (both of those: 168 k-points, spin-polarised, light settings) on 16 vCPUs (AMD EPYC), summing to 2.6 min.", "r²SCAN relaxation (12 atoms, 144 k-points, 6 steps): 22 s on 16 vCPUs (AMD EPYC).", "r²SCAN single point with band energies (12 atoms, 168 k-points, bands at 170 k-points): 17 s on 16 vCPUs (AMD EPYC).", "Together these used 57 vCPU-minutes."]}}